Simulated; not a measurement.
{"formula": "HfNi2P2", "space_group": "P-3m1", "property": "electric field gradients and quadrupole couplings", "method": {"name": "r²SCAN", "program": "our DFT code", "known_error": "In our tests on 74 crystals, none a known magnet or with a U, 83 quadrupole couplings lay typically 10% from the measured ones, but small ones can be far off, and in four salts with nearly degenerate d orbitals Fe's Mössbauer splittings were mostly 1.6 to 3 times too large."}, "notes": ["The gradients are for atoms at rest. Vzz is the tensor's principal value of largest size. A coupling is the size of eQVzz/h, for the isotope's tabulated quadrupole moment Q (Stone, IAEA, INDC(NDS)-0833, 2021).", "Spin–orbit coupling is left out, which can move the gradients at and beside Hf. In our tests it moved some heavy elements' by next to nothing, and Bi's in Bi₂Se₃ by over half.", "The gradient at Ni is less sure than the known error says. In our repeats of gradients over 0.3 × 10²¹ V/m² that passed our other checks, our DFT code's and VASP's sizes differed by over a quarter at 17 of 48 sites of Ni and 12 of 44 of Ir, against 4% of all others.", "The gradients are those of the magnetic state, whose order, uneven filling of the orbitals or slight distortion can give a site a gradient or an asymmetry that the structure's symmetry forbids. Where it makes a site's atoms differ, the largest is given. An NQR line leaves out the hyperfine field of that order, which would split it."], "caution": "Some of these results are doubtful; see the notes after them.", "values": {"sites": {"Hf": {"Vzz_1e21_V_per_m2": -3.24, "asymmetry": 0.0, "Vzz_axis": "along c", "isotope": "177Hf", "quadrupole_coupling_size_MHz": 264, "highest_NQR_line_MHz": 56.5}, "Ni": {"Vzz_1e21_V_per_m2": 3.33, "asymmetry": 0.0, "isotope": "61Ni", "quadrupole_coupling_size_MHz": 13.0, "highest_NQR_line_MHz": 6.51}, "P": {"Vzz_1e21_V_per_m2": 0.21, "asymmetry": 0.0}}}, "structure": {"cell": {"a": 3.69, "c": 5.977}, "sites": [["Hf", "1a", 0, 0, 0], ["Ni", "2d", "1/3", "2/3", 0.3616], ["P", "2d", "1/3", "2/3", 0.7371]], "relaxed_in": "r²SCAN", "starting_structure": "a calculated one from the Alexandria database"}, "ground_state": {"method": "r²SCAN", "program": "our DFT code", "energy_above_hull_meV_per_atom": 10, "magnetic_order": "antiferromagnetic", "kind_of_order_is_decided_in_this_method": false}, "notes_on_the_results": {"notes": ["At Ni and P, a coarser mesh of k-points may change the gradient by up to a quarter, or by 0.04 × 10²¹ V/m² where it is small.", "The remaining notes are on the crystal's structure and ground state.", "The magnetic order is undecided, since the lowest states are too close to rank with confidence. Only some starts reach its moments, and DFT often gives such a metal moments that the real one lacks, so this one's may not be real."]}, "run_times": {"this_property": ["Our DFT code, r²SCAN single point with electric field gradients, 2 runs (10 atoms, spin-polarised): 30 s (1,734 k-points) and 34 s (3,388 k-points) on 16 vCPUs (AMD EPYC)."]}}